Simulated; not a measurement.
{"formula": "Zn2GaPN4", "space_group": "I-4", "property": "point defect", "of": {"defect": "Eu on Zn's site", "site": ["Zn", "2c", 0, 0.5, 0.25]}, "method": {"name": "r²SCAN supercell at one k-point, searched from several starting structures in PBEsol, relaxed in VASP, given its energies by single points in our DFT code, corrected for its size, and set against HSE06's band edges", "program": "VASP 6.6.1 for the supercells' structures, with our DFT code for their energies, our DFT code for the band edges and the permittivity, and pydefect 0.10.1 for the correction", "known_error": "Levels of a 4f shell weren't checked against measurement, but in r²SCAN Eu's lay 1.1 and 2.9 eV nearer the valence band, in two crystals, than an empirical model of spectra puts them; formation energies were 0.5 eV off for Schottky and Frenkel pairs, nearly all in halides, and a like calculation of neutral oxygen vacancies was 0.8 eV off. All those tests but the oxygen vacancies' had VASP's energies for the supercells, and not our DFT code's. The cells weren't relaxed again in our DFT code, which would usually change the energies only slightly. A capture's relaxation and emission peak are more sensitive to that."}, "notes": ["Where Eu has a partly filled d or f shell, its levels are less sure, since r²SCAN misplaces such a shell. Spin–orbit coupling is left out, though it is strong in the f shell of Eu.", "The remaining notes are on the crystal's structure and ground state.", "The gap in r²SCAN is typically 20 to 30% too narrow, by our tests."], "caution": "Some of these results are doubtful; see the notes after them.", "values": {"host_band_gap_eV": 3.88, "stable_charges": [1, 0], "transition_levels": [{"charges": "+1/0", "above_valence_band_eV": 1.85, "below_conduction_band_eV": 2.03}], "formation_energy_with_fermi_level_at_valence_band_top_eV": {"+2": 1.68, "+1": 1.06, "0": 2.92}, "formation_energy_with_fermi_level_in_mid_gap_eV": 2.92, "growth_for_these_energies": {"chemical_potentials_from_elements_at_0_K_eV": {"Eu": -3.12, "Zn": 0.0}, "in_equilibrium_with": ["elemental Zn", "solid GaN from the Materials Project", "solid Eu₄Zn₅₁ from the Materials Project", "solid Zn₃P₂ from the Materials Project"]}, "unpaired_electrons": {"+1": 6, "0": 7}, "capture_of_a_carrier": {"charge_before": 1, "captures": "electron", "zero_phonon_line_eV": 2.03, "relaxation_energy_eV": 0.38, "mean_phonon_energy_meV": 81, "huang_rhys_factor": null, "classical_barrier_to_nonradiative_capture_eV": null, "emission_peak_if_radiative_eV": 1.65, "emission_width_at_300_K_eV": 0.43}}, "structure": {"cell": {"a": 4.471, "c": 8.479}, "sites": [["Zn", "2a", 0, 0, 0], ["Zn", "2c", 0, 0.5, 0.25], ["Ga", "2b", 0, 0, 0.5], ["P", "2d", 0, 0.5, 0.75], ["N", "8g", 0.2047, 0.7216, 0.6363]], "relaxed_in": "r²SCAN", "starting_structure": "a calculated one from the Alexandria database"}, "ground_state": {"method": "r²SCAN", "program": "our DFT code", "energy_above_hull_meV_per_atom": 12, "magnetic_order": "none"}, "notes_on_the_results": {"notes": ["Charges from +3 to −1 were calculated, in a supercell of 80 atoms whose images lie 9.6 Å apart. There, at one mean-value k-point, away from Γ, VASP relaxed 16 defect structures with PBEsol, and then, with r²SCAN, the best at each charge that the defect held. A relaxation stops, often at its first step in the second functional, once it is predicted to gain under 4 meV more in the first or 8 meV in the second, and that gain is counted. One that runs out of steps may have up to 50 meV left. The size correction (after Kumagai and Oba) uses a static permittivity of 9.9 to 10.0 by axis. Of two sites it is on the one that is lowest at a charge of +1, by 0.62 eV in PBEsol. Its other charges were started only there, and on another site its levels may differ.", "Aligned by the mean electrostatic potential, HSE06's valence-band top lies 0.68 eV below r²SCAN's, and its conduction-band bottom 0.31 eV above r²SCAN's, whose gap is 2.89 eV with the supercell's settings. Unless it is said below, a deep level stays put while those edges move, so its depth changes by that edge's shift.", "The formation energies and levels are from single points in our DFT code with r²SCAN, at the same k-point, on the structures that VASP relaxed: the perfect cell's and the defect's at charges of +2, +1 and 0. The elements' energies are our DFT code's too, as the chemical potentials are. The structures, the spins, the orbitals that decide which states count and the relaxation that follows a capture are VASP's. So are r²SCAN's own gap and band edges above. Any other structure's energy is VASP's, plus the two codes' difference at the nearest of those charges.", "At a charge of +1, with six unpaired electrons and 96% of the atoms' spin on one Eu, it has 4 N at 2.26 Å, where Zn had 4 N at 2.05 Å. At a charge of 0, with seven unpaired electrons and 98% of the atoms' spin on one Eu, it has 4 N at 2.33 Å, where Zn had 4 N at 2.05 Å.", "By these energies the crystal can't form from N₂ at 1000 K and 1 bar (−1.03 eV for N), so the growth that needs the least of that gas is taken, whether or not it is the best.", "At a charge of +1 the defect can capture an electron from the conduction-band bottom, which frees 2.03 eV. The atoms then move, by 0.8 amu^½ Å in mass-weighted distance, and give 0.38 eV to phonons, so the emission peaks at 1.65 eV. Of that relaxation, 0.19 eV is the correction for the cell's size, mostly for the ions' polarisation beyond it. The motion and its forces are only those within the cell. By the forces that set off that motion, the phonons' mean energy is 81 meV. That makes the band 0.41 eV wide at half its height in the cold, and 0.43 eV at 300 K. The classical barrier to capture and the Huang–Rhys factor are too sensitive to the small forces that were left on the initial structure to be given. Any error in HSE06's gap passes into these energies. Stiff modes rule the phonons' mean energy, so a Huang–Rhys factor made from it would be a lower bound. This isn't the light of a transition within Eu's own d or f shells, which wasn't calculated. In our tests in GaN, this method's emission peaks were 0.15 to 0.9 eV too low.", "At a charge of +2, where it isn't stable, the last carriers may be the band's own, which only so small a cell holds near the defect. Each charge's spin was set by Hund's rule. Only the nearest neighbours are listed, so longer bonds may be left out. HSE06 often makes so wide a gap too narrow, by a few tenths of an eV or, in the widest, by over 2 eV, so levels may lie further from one edge or both than is given, and one just inside the true gap may be missed. The edges' error also passes into the formation energies of charged states, and of those with a shallow or localised carrier.", "The remaining notes are on the crystal's structure and ground state.", "The crystal lies 12 meV per atom above another structure of this formula, one from our own calculations in space group Pc."]}, "run_times": {"this_property": ["Our DFT code, r²SCAN single point, 5 runs: from 6 s (8 atoms, 5×5×5 k-mesh) to 2.8 min (80 atoms, 1 k-point, spin-polarised, charged cell) on 4 vCPUs, summing to 8.5 min.", "Our DFT code, HSE06 single point with band energies (8 atoms, 5×5×5 k-mesh, bands at 3 k-points): 32 s on 16 vCPUs (AMD EPYC).", "Our DFT code, r²SCAN single point with band energies (8 atoms, 245 k-points, bands at 4 k-points): 9 s on 4 vCPUs (AMD EPYC).", "Our DFT code, r²SCAN DFPT Γ-point phonons, permittivity and Born charges with their ground state (8 atoms, 5×5×5 k-mesh, further k-points of its own for the field's response): 9 s on 16 vCPUs (AMD EPYC).", "pydefect, finite-size charge corrections, 18 runs: 2 to 3 s each on 4 vCPUs, summing to 44 s.", "Its runs, timed or not, include those on the perfect crystal, and any on an element, but not those behind its hull of competing phases."]}}